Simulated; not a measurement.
{"formula": "Li(H2SeO3)(HSeO3)", "space_group": "Pc", "property": "second-order optical susceptibility", "method": {"name": "r²SCAN perturbation theory to third order, for the electrons at low frequency with the ions held", "program": "The DFT code, with our own scripts for the figures over directions", "known_error": "In our tests on 17 crystals with gaps over 1.5 eV in r²SCAN, a main entry was typically 15% from the one measured with infrared light and at worst 3 times it, in NaNO₂, and small entries were far rougher."}, "notes": ["The response has local fields but no excitons, and keeps r²SCAN's own gap, which is about 5.0 eV on its k-mesh, though a mesh can miss the band edges.", "d is half of χ⁽²⁾, in Voigt's notation with x along a, y along b and z normal to both. Symmetry, and Kleinman's at low frequency, gives the entries that aren't listed, and all change sign in the inverted crystal.", "A powder's d is Kurtz and Perry's root mean square over orientations, which ignores phase matching. The largest d is a size, without its sign.", "Miller's ratio is the powder's d over the cube of the mean linear susceptibility.", "The groups that contain hydrogen are held in one orientation here. In a real crystal such groups often turn or are disordered, which can average their share of the effect away.", "The remaining notes are on the crystal's structure and ground state.", "The gap in r²SCAN is typically 20 to 30% too narrow, by our tests."], "structure": {"cell": {"a": 5.46, "b": 7.935, "c": 7.137, "beta": 122.91}, "sites": [["Li", "2a", 0, 0.2395, 0], ["H", "2a", 0.0072, 0.392, 0.6063], ["H", "2a", 0.4996, 0.2269, 0.5605], ["H", "2a", 0.9039, 0.1485, 0.3317], ["Se", "2a", 0.33, 0.1008, 0.7752], ["Se", "2a", 0.6149, 0.3935, 0.2282], ["O", "2a", 0.0764, 0.0247, 0.5226], ["O", "2a", 0.171, 0.2724, 0.8038], ["O", "2a", 0.4164, 0.2904, 0.3009], ["O", "2a", 0.5792, 0.2045, 0.7204], ["O", "2a", 0.8094, 0.2291, 0.1973], ["O", "2a", 0.9015, 0.4801, 0.4811]], "relaxed_in": "r²SCAN", "starting_structure": "a measured one, of the deuterated compound, from the Crystallography Open Database"}, "values": {"powder_d_pm_per_V": 0.73, "largest_d_with_pump_and_harmonic_polarised_alike_pm_per_V": 1.62, "light_polarised_for_that_d": "at θ = 8° from z and φ = 180° from x", "d_pm_per_V": {"d33": -1.55, "d11": 0.6, "d31": 0.35, "d13": 0.33, "d32": 0.23, "d12": -0.15}, "refractive_indices_for_light_polarised": {"along b": 1.698, "at θ = 78° from z and φ = 0° from x": 1.723, "at θ = 12° from z and φ = 180° from x": 1.753}, "miller_ratio_pm_per_V": 0.095}, "ground_state": {"method": "r²SCAN", "program": "dft", "energy_above_hull_meV_per_atom": 0, "magnetic_order": "none"}, "run_times": {"this_property": ["r²SCAN DFPT Raman tensors and χ⁽²⁾ with their ground state (24 atoms, 18 k-points, 36-point k-mesh for the density and further k-points of its own for the field's response): 37 s on 16 vCPUs (AMD EPYC)."]}}